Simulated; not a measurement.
{"formula": "MgSnSb2", "space_group": "I-42d", "property": "point defect", "of": {"defect": "Al on Sn's site"}, "method": {"name": "HSE06 supercell at one k-point, with the atoms held where r²SCAN+rVV10 left them after a search in PBEsol, and corrected for its size", "program": "VASP 6.6.1, with our DFT code for the band gap and the permittivities, and pydefect 0.10.1 for the correction", "known_error": "Only two deep acceptors' levels were checked, which were 0.06 and 0.13 eV deeper than measured."}, "notes": ["Charges from +1 to −1 were calculated, in a supercell of 48 atoms whose images lie 12.2 Å apart. There, at one mean-value k-point, away from Γ, VASP relaxed eight defect structures with PBEsol, and then, with r²SCAN+rVV10, the best at each charge that the defect held. A relaxation stops, often at its first step in the second functional, once it is predicted to gain under 4 meV more in the first or 8 meV in the second, and that gain is counted. One that runs out of steps may have up to 50 meV left. The size correction (after Kumagai and Oba) uses a static permittivity of 13.3 to 14.1 by axis.", "Only the nearest neighbours are listed, so longer bonds may be left out.", "A shallow level's depth isn't the hybrid's own, since the model takes its mass and permittivity from the study in r²SCAN.", "The remaining notes are on the crystal's structure and ground state.", "Without spin–orbit coupling, a narrow gap in r²SCAN+rVV10 of a compound of Sb, Te, Hg or Tl can be too wide as well as too narrow.", "With spin–orbit coupling a gap in r²SCAN+rVV10 is usually too narrow, so it needn't be nearer the real one than the gap without."], "caution": "Some of these results are doubtful; see the notes after them.", "structure": {"cell": {"a": 6.538, "c": 12.842}, "sites": [["Mg", "4a", 0, 0, 0], ["Sn", "4b", 0, 0, 0.5], ["Sb", "8d", 0.249, 0.25, 0.125]], "relaxed_in": "r²SCAN+rVV10", "starting_structure": "a calculated one, made by putting other elements into a structure from the Materials Project or the Crystallography Open Database and relaxing it with the learned potential PET-OMat"}, "values": {"host_band_gap_eV": 1.02, "stable_charges": [0, -1], "transition_levels": [{"charges": "0/-1", "above_valence_band_eV": 0.02, "below_conduction_band_eV": 1.0, "kind": "shallow acceptor"}]}, "ground_state": {"method": "r²SCAN+rVV10", "program": "our DFT code", "energy_above_hull_meV_per_atom": 22, "magnetic_order": "none"}, "notes_on_the_results": {"notes": ["VASP then ran HSE06 on two of the defect's structures and on the perfect cell, with the atoms held. Those are the states that were stable in r²SCAN or might become so, and the hybrid hasn't tested any other charge. The valence-band top is the perfect cell's highest level, moved by r²SCAN's step from its k-point to the true top, and the gap of 1.0 eV is HSE06's by our DFT code. These values leave out spin–orbit coupling, which narrows the ground state's gap by 0.18 eV.", "As the Fermi level rises through the gap, the defect's charge goes from 0 to −1. (0/−1) is shallow: no deeper state of its hole was found, and a hydrogen-like model with a calculated band mass of 0.28 free-electron masses binds it by roughly 0.02 eV. No positive state was found to be stable in the gap.", "Counting from the valence-band top, the study from r²SCAN+rVV10's energies, in the same gap, has (0/−1) shallow, about 0.02 eV from the valence-band top by a hydrogen-like model.", "At a charge of −1, it has 4 Sb at 2.67 Å, where Sn had 4 Sb at 2.82 Å.", "In HSE06 some of the charge is in a band at a charge of 0, so that state is left out.", "These further numbers aren't settled. A state at a charge of 0 isn't counted, since some of the charge is in a band. If it is counted, then by HSE06's own states, at 0 and −1, (0/−1) lies 0.05 eV above the valence-band top. The energy of so spread a hole depends on the cell. At its one k-point, the perfect crystal's highest filled level lies 0.21 eV below the valence-band top, and the hole gains up to 0.08 eV by exchange with itself."]}, "run_times": {"this_property": ["Our DFT code, r²SCAN single point, 2 runs (8 atoms): 6 s (32 k-points) and 10 s (147 k-points) on 4 vCPUs.", "Our DFT code, r²SCAN single point with band energies, 3 runs (8 atoms, 75 k-points): from 5 s (bands at 4 k-points) to 23 s (bands at 61 k-points) on 4 vCPUs, summing to 37 s.", "Our DFT code, HSE06 single point with band energies (8 atoms, 75 k-points, bands at 2 k-points): 45 s on 16 vCPUs (AMD EPYC).", "Our DFT code, r²SCAN DFPT Γ-point phonons, permittivity and Born charges with their ground state (8 atoms, 75 k-points, further k-points of its own for the field's response): 1.9 min on 4 vCPUs (AMD EPYC 9R45).", "pydefect, finite-size charge corrections, 8 runs: 2 to 3 s each on 4 vCPUs (Intel Xeon), summing to 18 s.", "Its runs, timed or not, include those on the perfect crystal, and the semilocal search for the defect's structures."]}}